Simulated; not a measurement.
{"formula": "Ti6AgBi2", "space_group": "P-62m", "property": "relaxed structure and formation energy", "method": {"name": "r²SCAN", "program": "dft", "known_error": "On compounds other than oxides and halides in our tests, it missed measured formation enthalpies by 0.06 eV per atom and volumes by 1.6% on average. Its competing phases and elements may have used any of our builds. Put on one zero, their energies agreed within 0.13 meV per atom in nine of ten, but about one magnetic run in fifty ended in another state."}, "notes": ["A learned potential took the relaxation's first steps, and DFT finished it. No distortion of lower symmetry was looked for, except any that an order of spins or orbitals brings, so the crystal may be unstable against one.", "The values with spin–orbit coupling rest on a further run, with no atom moved and the spins started along c. All the others leave it out. In our tests on four compounds of Pb, formation energies lay 0.12 eV per atom below measured enthalpies on average without the coupling, and 0.03 below with it.", "The hull is built from a list of measured and predicted phases of these elements, in the same method. Most of those were relaxed by a learned potential and then loosely by DFT, which in a few left the potential's cell as it was.", "In our tests the cohesive energies of 22 transition metals missed by 0.4 eV per atom on average, and a compound carries its elements' errors in proportion.", "Without spin–orbit coupling, which lowers free atoms of Tl, Pb, Bi and Po, the cohesive energy is too high.", "The states at the Fermi level are averaged over about 0.1 eV.", "A label such as Ti1 counts that element's sites, in the structure's order.", "The formation energy is relative to ω-Ti (lower in r²SCAN than its usual form), fcc Ag and rhombohedral Bi.", "Our list of phases has no other structure of this formula, so none was compared."], "caution": "Some of these results are doubtful; see the notes after them.", "structure": {"cell": {"a": 7.401, "c": 3.657}, "sites": [["Ti", "3f", 0.3956, 0, 0], ["Ti", "3g", 0.752, 0, 0.5], ["Ag", "1a", 0, 0, 0], ["Bi", "2d", "1/3", "2/3", 0.5]], "relaxed_in": "r²SCAN", "before_relaxation": {"source": "a guess, made by putting other elements into a known structure and scaling its cell", "space_group": "P-62m", "cell": {"a": 7.4, "c": 3.597}, "sites": [["Ti", "3f", 0.3948, 0, 0], ["Ti", "3g", 0.7628, 0, 0.5], ["Ag", "1a", 0, 0, 0], ["Bi", "2d", "1/3", "2/3", 0.5]]}}, "values": {"formation_energy_eV_per_atom": -0.037, "energy_above_hull_meV_per_atom": 143, "cohesive_energy_eV_per_atom": 3.99, "band_gap_eV": 0.0, "states_at_fermi_level_per_eV_per_atom": 0.76, "unenhanced_sommerfeld_coefficient_mJ_per_K2_per_mol_of_atoms": 1.79, "density_g_per_cm3": 7.78, "volume_Å3_per_atom": 19.27, "magnetic_order": "antiferromagnetic", "kind_of_order_is_decided_in_this_method": false, "net_moment_μB_per_formula_unit": 0.0, "formation_energy_with_spin_orbit_eV_per_atom": -0.016, "band_gap_with_spin_orbit_eV": 0.0, "states_at_fermi_level_with_spin_orbit_per_eV_per_atom": 0.76, "dimensions_of_bonding": 3, "is_polar": false, "nearest_neighbours_Å": {"Ti–Ag": 2.59, "Ti–Bi": 2.84}, "neighbours": {"Ti1": "4 Bi at 2.92 Å, 1 Ag at 2.93 Å and 6 Ti (4 at 3.15 and 2 at 3.21 Å)", "Ti2": "2 Ag at 2.59 Å, 2 Bi at 2.84 Å and 8 Ti (4 at 3.15, 2 at 3.18 and 2 at 3.21 Å)", "Ag": "9 Ti (6 at 2.59 and 3 at 2.93 Å) [tricapped trigonal prism]", "Bi": "9 Ti (3 at 2.84 and 6 at 2.92 Å)"}, "shortest_distances_of_other_pairs_Å": {"Ag–Ag": 3.66, "Bi–Bi": 3.66}, "lowest_mixture_of_other_formulas": [{"formula": "Ti2Bi", "space_group": "I4/mmm", "share_of_atoms": 0.667, "formation_energy_eV_per_atom": -0.248, "structure_is_from": "the Materials Project"}, {"formula": "Ti2Ag", "space_group": "I4/mmm", "share_of_atoms": 0.333, "formation_energy_eV_per_atom": -0.043, "structure_is_from": "the Materials Project"}], "energy_above_that_mixture_meV_per_atom": 143}, "notes_on_the_results": {"notes": ["The magnetic order is undecided, since the lowest states are too close to rank with confidence. DFT often gives a metal weak moments that the real one lacks, so this one's may not be real."]}, "run_times": {"relaxation_and_ground_state": ["The learned potential PET-MAD, first guess at the structure, which DFT may not use (9 atoms): 12 s on 4 vCPUs (AMD EPYC).", "r²SCAN single point, 8 runs: from 13 s (9 atoms, 250 k-points, light settings) to 90 s (18 atoms, 5×5×5 k-mesh, spin-polarised, light settings) on 4 vCPUs (AMD EPYC), summing to 6.4 min.", "r²SCAN single point, 4 runs (18 atoms, spin-polarised): from 33 s (180 k-points, light settings) to 59 s (336 k-points) on 16 vCPUs (AMD EPYC), summing to 2.8 min.", "r²SCAN relaxation (9 atoms, 250 k-points, spin-polarised, 6 steps): 22 s on 16 vCPUs (AMD EPYC).", "r²SCAN single point with band energies (18 atoms, 336 k-points, bands at 150 k-points, spin-polarised): 1.9 min on 16 vCPUs (AMD EPYC).", "r²SCAN single point with density of states (18 atoms, 64 k-points, 512-point k-mesh for the density of states, spin-polarised): 43 s on 16 vCPUs (AMD EPYC).", "r²SCAN+SOC single point with density of states (18 atoms, 64 k-points, 512-point k-mesh for the density of states): 2.2 min on 16 vCPUs (AMD EPYC).", "Together these used 2.6 vCPU-hours."]}}